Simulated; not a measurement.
{"formula": "Cu2CdGeSe2S2", "space_group": "C2", "property": "spin–orbit splittings at the band edges", "method": {"name": "r²SCAN with spin–orbit coupling", "program": "dft", "known_error": "In our tests on 11 semiconductors with no atom heavier than tellurium, r²SCAN's split-off energies were typically 5% under the measured ones (in Carrier and Wei, arXiv:cond-mat/0403409), while its gaps are usually too narrow, and its spin splittings have had only one test against measurement (Sakano et al., arXiv:1205.3005)."}, "notes": ["The bands, and so the gap, were made self-consistent with spin–orbit coupling, with no atom moved.", "Coordinates of k are in the reciprocal axes of the conventional cell.", "The remaining notes are on the crystal's structure and ground state.", "r²SCAN puts Cu's and Ag's filled d levels too high, so such a compound's gap is typically 0.6 to 1.1 eV too narrow, and can close."], "caution": "Some of these results are doubtful; see the notes after them.", "structure": {"cell": {"a": 12.092, "b": 5.626, "c": 5.64, "beta": 117.03}, "sites": [["Cu", "4c", 0.2504, 0, 0.2796], ["Cd", "2a", 0, 0.4958, 0], ["Ge", "2b", 0, 0.0153, 0.5], ["Se", "4c", 0.1381, 0.7777, 0.8662], ["S", "4c", 0.1313, 0.2345, 0.402]], "relaxed_in": "r²SCAN", "starting_structure": "a calculated one from the Open Quantum Materials Database"}, "values": {"r²SCAN_gap_without_the_coupling_eV": 0.44, "r²SCAN_gap_with_the_coupling_eV": 0.43, "valence_top_at": "near k = (0.01, 0, 0)", "conduction_bottom_at": "near k = (0.01, 0, 0)", "valence_spin_splitting_meV": 4, "valence_spin_splitting_coefficient_α_eV_Å": 0.24, "conduction_spin_splitting_meV": 2, "conduction_spin_splitting_coefficient_α_eV_Å": 0.25}, "ground_state": {"method": "r²SCAN", "program": "dft", "energy_above_hull_meV_per_atom": 12, "magnetic_order": "none"}, "notes_on_the_results": {"notes": ["r²SCAN's gap with the coupling, 0.43 eV, is well under HSE06's with spin–orbit coupling, 1.19, which can make the spin splittings many times too large.", "Without the coupling, the valence edge at Γ has three levels within 58 meV. With it, the second pair of levels there lies 34 meV lower than the first, and the third 76 meV lower. The closest fit to one threefold level has a split-off energy of 40 meV. That doesn't count as a value, since unrelated levels can fit so small an energy by chance.", "Without the coupling, the conduction edge isn't a threefold level that lies clear of the other bands, so it gets no split-off energy.", "Spins at the valence edge: the band's two branches lie 3.6 meV apart. The edge lies 0.020 Å⁻¹ from Γ, where time reversal makes them meet, and under 1 meV higher than the band there. Near Γ they part by 2αk, with a linear coefficient α of 0.24 eV Å roughly along [1 0 3] and 0.07 across it. The spins keep mostly to one axis, along [2 0 −1]. Their component along it makes up 91% of their squared length, with each direction of k weighted by its splitting squared. But the spin–orbit field that splits the branches keeps less to one axis than the spins do, since they follow it more fully along some axes than along others. The field's share, which is the largest α² over the sum of α² along α's three principal axes, is 86%, and counts as the overall share.", "Spins at the conduction edge: the band's two branches lie 1.6 meV apart. The edge lies 0.003 Å⁻¹ from Γ, where time reversal makes them meet, and under 1 meV lower than the band there. Near Γ they part by 2αk, with a linear coefficient α of 0.25 eV Å roughly along [1 0 −1] and 0.14 across it. The spins mix Rashba's pattern with Dresselhaus's. Their component along any one axis makes up at most 62% of their squared length, with each direction of k weighted by its splitting squared."]}, "run_times": {"this_property": ["r²SCAN+SOC single point with band energies (8 atoms, 96 k-points, with a search for the band edges): 1.9 min on 16 vCPUs (AMD EPYC)."]}}